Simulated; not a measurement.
{"formula": "MgGa2S4", "space_group": "C2/c", "property": "relaxed structure and ground state", "method": {"name": "r²SCAN+rVV10", "program": "dft", "in_general": "The crystal is relaxed with density functional theory in a plane-wave PAW code, using r²SCAN+rVV10, with spin. That is r²SCAN, a meta-GGA functional, with the nonlocal rVV10 term for dispersion forces. DFT starts from a learned potential's guess (PET-MAD or PET-OMat) where that lies near the starting structure, and from the starting structure too where the guess goes far. A few collinear magnetic orders are tried wherever a moment survives, and the relaxation keeps the starting symmetry unless such an order lowers it. All this is at 0 K, for perfectly ordered crystals, without zero-point energy, spin–orbit coupling or a Hubbard U."}, "values": {"volume_Å3_per_atom": 20.67, "density_g_per_cm3": 3.35, "formation_energy_eV_per_atom": -1.089, "cohesive_energy_eV_per_atom": 3.97, "band_gap_eV": 2.65, "least_direct_gap_eV": 2.65, "magnetic_order": "none"}, "structure": {"cell": {"a": 12.732, "b": 22.542, "c": 6.387, "beta": 108.67}, "sites": [["Mg", "4e", 0, 0.0436, 0.25], ["Mg", "4e", 0, 0.2177, 0.25], ["Mg", "4e", 0, 0.8701, 0.25], ["Ga", "8f", 0.1847, 0.2995, 0.8539], ["Ga", "8f", 0.208, 0.3751, 0.3811], ["Ga", "8f", 0.2116, 0.4598, 0.8818], ["S", "8f", 0.1077, 0.0441, 0.9812], ["S", "8f", 0.1089, 0.1316, 0.481], ["S", "8f", 0.1162, 0.3015, 0.4875], ["S", "8f", 0.1275, 0.2163, 0.9949], ["S", "8f", 0.1257, 0.3819, -0.0007], ["S", "8f", 0.1333, 0.4593, 0.4982]], "relaxed_in": "r²SCAN+rVV10", "starting_structure": "a calculated one from the Materials Project", "before_relaxation": {"space_group": "C2/c", "cell": {"a": 12.826, "b": 22.622, "c": 6.414, "beta": 108.61}, "sites": [["Mg", "4e", 0, 0.0444, 0.25], ["Mg", "4e", 0, 0.2186, 0.25], ["Mg", "4e", 0, 0.8706, 0.25], ["Ga", "8f", 0.1857, 0.2995, 0.855], ["Ga", "8f", 0.2096, 0.3751, 0.3837], ["Ga", "8f", 0.2137, 0.4597, 0.8844], ["S", "8f", 0.1067, 0.0437, 0.9813], ["S", "8f", 0.1083, 0.1322, 0.481], ["S", "8f", 0.1168, 0.3023, 0.4896], ["S", "8f", 0.1277, 0.2167, 0.9953], ["S", "8f", 0.1288, 0.3819, 0.0024], ["S", "8f", 0.1364, 0.4594, 0.5014]]}}, "notes_on_the_results": {"notes": ["Relaxed MgGa₂S₄: space group C2/c, 42 atoms in the primitive cell, 20.67 Å³ per atom, 3.35 g/cm³", "Neighbours: Mg1 has 6 S (2 at 2.52, 2 at 2.58 and 2 at 2.59 Å) [MgS₆ octahedron, angles 80 to 100°]. Mg2 and Mg3 have 6 S at 2.53 to 2.69 Å [MgS₆ octahedron, angles 81 to 97°]. Ga1, Ga2 and Ga3 have 4 S at 2.19 to 2.35 Å [GaS₄ tetrahedron, angles 97 to 119°]. S1 and S2 have 1 Ga at 2.19 to 2.22 Å and 3 Mg at 2.52 to 2.59 Å. S3 has 2 Ga at 2.22 and 2.25 Å (105° apart) and 1 Mg at 2.57 Å. S4 has 2 Ga at 2.30 Å (83° apart) and 2 Mg at 2.64 and 2.69 Å. S5 and S6 have 3 Ga at 2.31 to 2.35 Å. The shortest Ga–Ga distance is 3.04 Å and Mg–Mg 3.74 Å.", "Formation energy: −1.089 eV per atom, from hcp Mg (space group P6_3/mmc), α-Ga (space group Cmce) and orthorhombic S₈ (space group Fddd).", "Magnetism: no moments survive from a start with parallel spins.", "Band gap (r²SCAN+rVV10): 2.65 eV, direct, at Γ."]}, "run_times": {"this_calculation": ["The learned potential PET-MAD, first guess at the structure, which DFT may not use (42 atoms): 14 s on 4 vCPUs (AMD EPYC).", "r²SCAN+rVV10 single point, 2 runs (42 atoms): 13 s (12 k-points, spin-polarised) and 14 s (45 k-points) on 16 vCPUs (AMD EPYC).", "r²SCAN+rVV10 relaxation (42 atoms, 12 k-points, 5 steps): 30 s on 16 vCPUs (AMD EPYC).", "r²SCAN+rVV10 single point with band energies, 2 runs (42 atoms, 12 k-points): 9 s (bands at 6 k-points) and 26 s (bands at 58 k-points) on 16 vCPUs (AMD EPYC).", "Together these used 25 vCPU-minutes."]}}